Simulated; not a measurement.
{"material": "amorphous Si₅₄Al₂₆B₂₀ oxynitride with 35% N", "family": "silicate glasses and oxynitrides", "design": {"base": "Si", "second": "B", "second_percent": 20, "third": "Al", "third_percent": 26, "fourth": null, "fourth_percent": 0, "nitrogen": 35}, "nominal_atomic_percent": {"Al": 10.37, "B": 7.98, "N": 21.04, "O": 39.07, "Si": 21.54}, "method": "One cell of this glass, which learned potentials quenched from the melt and DFT then relaxed. One cell's values scatter about the glass's. Springs kept the hot anions from pairing. So fast a quench leaves more disorder than a real glass has, and the composition may really crystallise or unmix. VASP then calculated the cells in r²SCAN+rVV10 at one k-point, without spin. A cell counts as relaxed if no force is over 0.15 eV/Å. A learned potential proposes how the ions follow a strain or a field, and directions in which it slides are pinned. That can leave one cell's modulus a fifth too high. The moduli are Voigt's averages, an upper bound. Neighbours are counted within 1.32 times the cation's usual distance to its three nearest anions, and their means are over the cations. The mean bond length averages each kind of bond's median. The formation energy is from the elements' crystals and molecules, whose runs had their own cutoff and k-meshes, with no correction. The electrons' responses are plain r²SCAN's. The spectrum is of independent electrons on a finer mesh, with the empty bands raised by HSE06's shift. Tauc's line is fitted where α is 30,000 to 200,000 per cm, and no gap is given where it ends well below the cells' lowest transitions. The index is at 633 nm, from ε∞ in a finite field, with that spectrum's dispersion.", "check_against_measurements": {"summary": "Against measurements on dense films and bulk glasses of oxides and oxynitrides, this method's mean error, and its root-mean-square error in a change, were: density 1% low and 5% (45 cases); Young's modulus 18% low and 21% (29 cases); index 1% high and 3% (34 cases); dielectric constant κ 3% low and 37% (76 cases); Tauc gap 13% low and 23% (31 cases, and 1 with no value). Over amorphous materials of all sorts, they were 1% high and 2% for 50 bond lengths, and 1% high and 13% for 53 coordination numbers. No formation energy or thermal conductivity was compared.", "properties": {"density": {"bar": "met", "least_change_taken_as_resolved": "12%"}, "Young's modulus": {"bar": "missed, with an error in a change of 21% (23% among films), against a bar of 11% and 64% for predicting no change", "least_change_taken_as_resolved": "26%"}, "refractive index": {"bar": "missed, with an error in a change of 4.1% among films, against a bar of 3.5% and 19% for predicting no change", "least_change_taken_as_resolved": "7%"}, "dielectric constant κ": {"bar": "missed, with an error in a change of 37% (45% among films), against a bar of 15% and 90% for predicting no change", "least_change_taken_as_resolved": "45%"}, "Tauc gap": {"bar": "missed, with an error in a change of 23%, against a bar of 9% and 39% for predicting no change", "least_change_taken_as_resolved": "26%"}, "mean bond length": {"bar": "missed, with an error in a change of 2.7% among films, against a bar of 2% and 22% for predicting no change", "least_change_taken_as_resolved": "4%"}, "mean coordination number": {"bar": "missed, with an error in a change of 13% (15% among films), against a bar of 10% and 69% for predicting no change", "least_change_taken_as_resolved": "17%"}}}, "caution": "Some of these results are doubtful; see the notes after them.", "atoms_in_the_cell": {"Al": 11, "B": 8, "N": 21, "O": 39, "Si": 21}, "density_g_per_cm3": 2.421, "youngs_modulus_gpa": 95.34, "mean_coordination": 3.775, "mean_bond_length_angstrom": 1.68, "formation_energy_ev_per_atom": -2.159, "static_dielectric_constant": 5.401, "refractive_index": 1.652, "tauc_gap_ev": 5.363, "bulk_modulus_gpa": 63.118, "shear_modulus_gpa": 38.19, "electronic_dielectric_constant": 2.676, "hse06_gap_between_levels_at_gamma_ev": 4.086, "failures": [], "structure_from_the_learned_potential": {"cubic_cell_side_angstrom": 10.995, "positions_angstrom": {"Al": [[9.389, 2.237, 1.44], [8.665, 0.205, 5.496], [8.764, 2.715, 7.222], [6.413, 0.514, 1.107], [4.607, 6.555, 6.621], [9.087, 4.622, 3.676], [9.324, 7.635, 2.812], [2.38, 6.978, 0.411], [8.387, 5.519, 6.935], [3.402, 1.189, 0.655], [5.942, 8.844, 3.786]], "B": [[7.026, 2.851, 2.822], [0.192, 9.212, 7.352], [5.534, 3.26, 1.274], [4.902, 9.995, 2.042], [10.598, 0.898, 9.262], [1.787, 9.981, 6.689], [1.036, 2.737, 1.465], [3.286, 10.516, 9.453]], "N": [[7.868, 10.03, 6.723], [5.309, 2.895, 8.798], [9.714, 5.859, 2.476], [5.825, 4.587, 1.354], [9.54, 1.689, 5.956], [4.429, 4.695, 6.845], [6.684, 0.649, 10.259], [0.901, 1.458, 4.343], [4.526, 10.915, 1.113], [6.222, 2.172, 1.888], [0.463, 1.749, 8.814], [2.945, 0.757, 9.792], [6.861, 5.448, 8.055], [1.919, 1.739, 1.608], [5.308, 0.394, 7.499], [10.527, 3.972, 4.683], [4.392, 2.168, 5.546], [7.807, 1.725, 8.344], [0.878, 9.039, 6.082], [8.351, 7.267, 6.36], [10.936, 3.477, 1.503]], "O": [[2.123, 8.0, 3.94], [6.84, 0.92, 5.363], [5.088, 7.299, 8.342], [8.275, 0.585, 1.531], [4.361, 2.73, 0.368], [10.425, 8.111, 4.059], [2.539, 7.193, 9.655], [3.172, 7.523, 7.008], [2.608, 3.347, 9.569], [1.161, 10.072, 7.962], [5.726, 6.965, 5.308], [6.501, 3.231, 4.043], [0.815, 6.318, 5.439], [9.407, 4.275, 7.396], [1.971, 10.42, 2.955], [7.617, 8.053, 8.746], [5.541, 9.669, 5.278], [9.27, 9.062, 1.802], [7.943, 5.332, 4.899], [2.094, 8.49, 1.248], [2.841, 2.136, 7.355], [4.237, 9.028, 2.86], [1.35, 5.147, 3.113], [8.418, 3.133, 2.734], [2.165, 4.055, 5.448], [6.263, 9.956, 2.405], [9.605, 0.199, 9.695], [3.704, 9.399, 9.043], [8.913, 10.6, 3.93], [2.894, 10.697, 6.325], [6.348, 6.703, 10.621], [1.0, 5.943, 0.695], [10.009, 8.848, 7.861], [4.477, 5.092, 10.025], [7.473, 7.772, 3.686], [10.585, 0.574, 2.091], [8.906, 2.424, 10.796], [4.007, 6.663, 1.002], [6.756, 3.276, 6.55]], "Si": [[8.441, 8.578, 7.415], [6.084, 2.393, 5.314], [3.479, 7.796, 8.569], [6.562, 6.839, 9.036], [6.326, 10.569, 6.34], [8.26, 1.257, 9.912], [4.192, 3.539, 9.928], [0.966, 4.898, 4.664], [0.774, 7.85, 4.85], [2.53, 8.932, 2.694], [0.204, 5.233, 1.882], [1.106, 0.769, 2.878], [3.883, 0.939, 6.666], [10.705, 2.336, 4.977], [3.439, 3.488, 6.201], [7.356, 6.865, 5.058], [2.065, 1.982, 8.905], [5.195, 5.777, 0.407], [9.237, 10.55, 2.365], [6.184, 1.367, 8.766], [5.847, 4.136, 7.695]]}}, "structure_relaxed_by_dft": {"cubic_cell_side_angstrom": 10.906, "positions_angstrom": {"Al": [[9.346, 2.187, 1.43], [8.581, 0.188, 5.433], [8.694, 2.702, 7.165], [6.362, 0.466, 1.114], [4.556, 6.555, 6.506], [8.995, 4.564, 3.644], [9.229, 7.563, 2.742], [2.31, 6.927, 0.385], [8.36, 5.482, 6.906], [3.383, 1.16, 0.648], [5.865, 8.701, 3.784]], "B": [[6.982, 2.809, 2.798], [0.201, 9.122, 7.33], [5.477, 3.215, 1.271], [4.868, 9.853, 2.002], [10.525, 0.844, 9.168], [1.779, 9.889, 6.627], [1.06, 2.718, 1.456], [3.248, 10.434, 9.392]], "N": [[7.79, 9.955, 6.681], [5.248, 2.879, 8.719], [9.586, 5.789, 2.422], [5.774, 4.541, 1.349], [9.449, 1.668, 5.893], [4.414, 4.705, 6.774], [6.623, 0.613, 10.183], [0.95, 1.448, 4.365], [4.479, 10.769, 1.081], [6.154, 2.128, 1.891], [0.411, 1.74, 8.667], [2.891, 0.766, 9.71], [6.844, 5.411, 8.04], [1.938, 1.72, 1.631], [5.241, 0.402, 7.443], [10.441, 3.935, 4.63], [4.362, 2.182, 5.489], [7.755, 1.708, 8.287], [0.818, 9.004, 6.024], [8.312, 7.225, 6.325], [10.86, 3.439, 1.481]], "O": [[2.131, 7.896, 3.946], [6.783, 0.916, 5.305], [5.05, 7.245, 8.243], [8.219, 0.562, 1.502], [4.319, 2.702, 0.365], [10.348, 8.046, 3.963], [2.505, 7.162, 9.556], [3.143, 7.546, 6.909], [2.543, 3.346, 9.505], [1.225, 9.923, 7.952], [5.691, 6.985, 5.19], [6.47, 3.242, 4.004], [0.755, 6.28, 5.434], [9.384, 4.236, 7.35], [1.99, 10.317, 2.981], [7.548, 8.018, 8.714], [5.451, 9.608, 5.226], [9.225, 8.97, 1.709], [7.892, 5.279, 4.894], [2.006, 8.418, 1.248], [2.801, 2.15, 7.287], [4.21, 8.873, 2.821], [1.323, 5.163, 3.067], [8.377, 3.059, 2.722], [2.152, 4.064, 5.383], [6.222, 9.836, 2.396], [9.546, 0.143, 9.639], [3.742, 9.345, 8.979], [8.839, 10.462, 3.886], [2.853, 10.632, 6.241], [6.246, 6.709, 10.575], [0.943, 5.883, 0.626], [9.935, 8.78, 7.862], [4.431, 5.072, 9.939], [7.459, 7.708, 3.63], [10.52, 0.576, 2.111], [8.868, 2.389, 10.702], [3.911, 6.595, 1.03], [6.727, 3.262, 6.509]], "Si": [[8.376, 8.531, 7.389], [6.05, 2.397, 5.267], [3.454, 7.771, 8.482], [6.504, 6.801, 8.992], [6.25, 10.485, 6.293], [8.202, 1.212, 9.842], [4.136, 3.519, 9.843], [0.939, 4.887, 4.617], [0.749, 7.797, 4.816], [2.51, 8.821, 2.687], [0.17, 5.188, 1.835], [1.141, 0.763, 2.9], [3.838, 0.953, 6.591], [10.636, 2.311, 4.954], [3.418, 3.499, 6.137], [7.346, 6.823, 5.014], [2.01, 1.983, 8.825], [5.122, 5.74, 0.431], [9.182, 10.436, 2.326], [6.134, 1.353, 8.7], [5.812, 4.129, 7.649]]}}, "notes_on_the_results": {"known_limit": "Over the 6 cells of amorphous Si₅₄Al₂₆B₂₀ oxynitride with 35% N, 6 of the 48 B atoms have only two neighbours. The learned potential's fast quench often leaves such atoms, so boron's coordination here, and the properties that depend on it, needn't be a real glass's."}, "run_times": ["melt and quench on the learned potential PET-MAD-S 1.6 (with VASP's single points, to correct its pressure), 6 runs (98 to 103 atoms): 5,494 to 7,558 s each on 4 vCPUs (AMD EPYC).", "r²SCAN+rVV10 relaxation in VASP, 6 runs (98 to 103 atoms): 246 to 558 s each on 16 vCPUs (AMD EPYC, Intel Xeon).", "r²SCAN response to a field in VASP, 4 runs (98 to 103 atoms): 409 to 1,310 s each on 16 vCPUs (AMD EPYC, Intel Xeon).", "r²SCAN+rVV10 force constants in VASP, 4 runs (98 to 103 atoms): 427 to 755 s each on 16 vCPUs (AMD EPYC, Intel Xeon).", "r²SCAN+rVV10 elastic constants in VASP, 6 runs (98 to 103 atoms): 634 to 957 s each on 16 vCPUs (AMD EPYC).", "HSE06 levels in VASP, 4 runs (98 to 103 atoms): 94 to 135 s each on 16 vCPUs (AMD EPYC, Intel Xeon).", "r²SCAN optical spectrum in VASP, 4 runs (98 to 103 atoms): 337 to 621 s each on 16 vCPUs (AMD EPYC)."]}